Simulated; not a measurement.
{"formula": "LiCrGe2O6", "space_group": "P2_1/c", "property": "the elastic constants, and the bulk, shear and Young's moduli", "method": {"name": "small strains, starting from the crystal as relaxed in r²SCAN+rVV10", "program": "our DFT code", "run_in": "r²SCAN+rVV10", "as_run": ["Our DFT code strained the relaxed crystal, in r²SCAN+rVV10."], "in_general": "The cell is strained slightly along each independent direction, its atoms are relaxed, and the elastic constants are read from the stresses, in the ground state's own method and magnetic order. The moduli are Hill's means for a dense polycrystal at 0 K. They say how a perfect crystal gives at first, and nothing of when it yields or breaks. Our DFT code, VASP or ABINIT gives the forces and stresses, and our own scripts fit the constants to them. Outside our DFT code they also relax the atoms, and they correct VASP's stress for its cutoff."}, "notes": ["Our DFT code strained the relaxed crystal, in r²SCAN+rVV10."], "structure": {"cell": {"a": 9.514, "b": 8.687, "c": 5.309, "beta": 103.04}, "sites": [["Li", "4e", 0.2423, 0.0113, 0.4571], ["Cr", "4e", 0.2483, 0.6603, 0.4566], ["Ge", "4e", 0.0557, 0.1585, 0.8283], ["Ge", "4e", 0.4529, 0.1551, 0.2298], ["O", "4e", 0.114, 0.1839, 0.1659], ["O", "4e", 0.1329, 0.5054, 0.2396], ["O", "4e", 0.135, 0.6675, 0.7371], ["O", "4e", 0.3573, 0.6655, 0.1785], ["O", "4e", 0.3814, 0.2059, 0.4973], ["O", "4e", 0.3854, 0.5272, 0.6687]], "relaxed_in": "r²SCAN+rVV10", "starting_structure": "a measured one from the Crystallography Open Database"}, "values": {"bulk_modulus_in_GPa": 115, "shear_modulus_in_GPa": 64, "Young's_modulus_in_GPa": 163}, "notes_on_the_results": {"notes": ["Elastic constants in GPa (atoms relaxed under strains of about 1%, x along a and y in the plane of a and b): C₁₁ = 210, C₁₂ = 89.1, C₁₃ = 75.2, C₂₂ = 187, C₂₃ = 67.3, C₃₃ = 183, C₄₄ = 63.4, C₅₅ = 73.2, C₆₆ = 72.3, C₁₅ = 8.9, C₂₅ = 3.6, C₃₅ = −6.5, C₄₆ = 4.6.", "A polycrystal, by Hill's mean: bulk modulus 115 GPa, shear modulus 64.4 GPa, Young's modulus 163 GPa, Poisson's ratio 0.26."]}, "run_times": {"this_calculation": ["Our DFT code, r²SCAN+rVV10 relaxation in a fixed cell for the elastic constants, 9 runs (40 atoms, 54 k-points, spin-polarised): from 68 s (2 steps) to 9.8 min (5 steps) on 16 vCPUs, summing to 34 min."]}}